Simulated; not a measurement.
{"formula": "GaAl5", "space_group": "P-3m1", "property": "electric field gradients and quadrupole couplings", "method": {"name": "r²SCAN", "program": "dft", "known_error": "In our tests on 74 crystals, 83 quadrupole couplings of various elements lay typically 10% from the measured ones, and within 25% four times in five, though small ones can be far off."}, "notes": ["The gradients are for atoms at rest. Vzz is the tensor's principal value of largest size. A coupling is the size of eQVzz/h, for the isotope's tabulated quadrupole moment Q (Stone, IAEA, INDC(NDS)-0833, 2021). A site's number counts its element's sites in the structure's order."], "caution": "Some of these results are doubtful; see the notes after them.", "structure": {"cell": {"a": 2.856, "c": 13.675}, "sites": [["Ga", "1a", 0, 0, 0], ["Al", "1b", 0, 0, 0.5], ["Al", "2d", "1/3", "2/3", 0.1675], ["Al", "2d", "1/3", "2/3", 0.6667]], "relaxed_in": "r²SCAN", "starting_structure": "a calculated one from the Alexandria database"}, "values": {"sites": {"Ga": {"Vzz_1e21_V_per_m2": -3.46, "asymmetry": 0.0, "isotope": "69Ga", "quadrupole_coupling_size_MHz": 14.3, "highest_NQR_line_MHz": 7.16}, "Al1": {"Vzz_1e21_V_per_m2": -0.21, "asymmetry": 0.0, "Vzz_axis": "along c", "isotope": "27Al", "quadrupole_coupling_size_MHz": 0.752, "highest_NQR_line_MHz": 0.226}, "Al2": {"Vzz_1e21_V_per_m2": 0.21, "asymmetry": 0.0, "Vzz_axis": "along c", "isotope": "27Al", "quadrupole_coupling_size_MHz": 0.732, "highest_NQR_line_MHz": 0.22}, "Al3": {"Vzz_1e21_V_per_m2": -0.19, "asymmetry": 0.0, "Vzz_axis": "along c", "isotope": "27Al", "quadrupole_coupling_size_MHz": 0.69, "highest_NQR_line_MHz": 0.207}}}, "ground_state": {"method": "r²SCAN", "program": "dft", "energy_above_hull_meV_per_atom": 33, "magnetic_order": "none"}, "notes_on_the_results": {"notes": ["By Löwdin's projections, Al1's p orbital along the axis of Vzz holds 0.69 electrons, and the two across it 0.68 each on average; Al2's p orbital along the axis of Vzz holds 0.65 electrons, and the two across it 0.67 each on average; Al3's p orbital along the axis of Vzz holds 0.69 electrons, and the two across it 0.68 each on average. These counts move charge from anions to cations, so they compare only between sites with like neighbours, and to about 0.03 electron. In our tests an imbalance of under 0.2 electron followed the gradient poorly.", "At Ga, a coarser mesh of k-points may change the gradient by up to a quarter, or by 0.04 × 10²¹ V/m² where it is small."]}, "run_times": {"this_property": ["r²SCAN single point with electric field gradients (6 atoms, 4,500 k-points): 7 s on 16 vCPUs (AMD EPYC).", "r²SCAN single point with electric field gradients (6 atoms, 2,420 k-points): 12 s on 4 vCPUs (AMD EPYC).", "r²SCAN single point (6 atoms, 972 k-points): 7 s on 4 vCPUs (AMD EPYC).", "Together these used 3.1 vCPU-minutes."]}}